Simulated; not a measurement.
{"formula": "VFe6Al5", "space_group": "C2/m", "property": "relaxed structure and formation energy", "method": {"name": "r²SCAN", "program": "dft", "known_error": "On magnetic metals in our tests, it missed measured formation enthalpies by 0.08 eV per atom and volumes by 2% on average. Its competing phases and elements may have used any of our builds. Put on one zero, their energies agreed within 0.13 meV per atom in nine of ten, but about one magnetic run in fifty ended in another state."}, "notes": ["A learned potential took the relaxation's first steps, and DFT finished it. No distortion of lower symmetry was looked for, except any that an order of spins or orbitals brings, so the crystal may be unstable against one.", "The hull is built from a list of measured and predicted phases of these elements, in the same method. Most of those were relaxed by a learned potential and then loosely by DFT, which in a few left the potential's cell as it was.", "In our tests the cohesive energies of 22 transition metals missed by 0.4 eV per atom on average, and a compound carries its elements' errors in proportion.", "The states at the Fermi level are averaged over about 0.1 eV.", "A label such as Fe1 counts that element's sites, in the structure's order.", "The formation energy is relative to bcc V, ferromagnetic bcc Fe and fcc Al.", "r²SCAN puts the magnetic metals Cr, Fe and Co too low in energy beside many of their compounds, so one that has been made can seem unstable, most of all where that element is among its competing phases. In our tests, the formation energies of CoSb, Co₂P, Zr₂Co, HfCo₂, FeGe, FeSi and Cr₃Si lay about 0.1 to 0.2 eV per atom above measured ones, but those of Pt's alloys with Cr or Fe (CrPt₃, FePt, FePt₃ and Fe₃Pt) lay about as far below.", "r²SCAN can give a metal moments that are too large, or that the real one lacks, and can choose the wrong order."], "caution": "Some of these results are doubtful; see the notes after them.", "values": {"formation_energy_eV_per_atom": -0.184, "energy_above_hull_meV_per_atom": 72, "cohesive_energy_eV_per_atom": 4.4, "band_gap_eV": 0.0, "states_at_fermi_level_per_eV_per_atom": 0.43, "unenhanced_sommerfeld_coefficient_mJ_per_K2_per_mol_of_atoms": 1.01, "density_g_per_cm3": 5.93, "volume_Å3_per_atom": 12.16, "magnetic_order": "antiferromagnetic", "kind_of_order_is_decided_in_this_method": true, "net_moment_μB_per_formula_unit": 0.0, "dimensions_of_bonding": 3, "is_polar": false, "nearest_neighbours_Å": {"Fe–Al": 2.45, "V–Fe": 2.48}, "neighbours": {"V": "8 Fe (4 at 2.48 and 4 at 2.56 Å) and 6 Al (2 at 2.83, 2 at 2.85 and 2 at 2.92 Å)", "Fe1": "6 Al (2 at 2.45, 2 at 2.48 and 2 at 2.52 Å), 2 V at 2.48 Å and 6 Fe at 2.86 to 2.98 Å", "Fe2": "7 Al at 2.48 to 2.58 Å, 5 Fe (1 at 2.54 and 4 at 2.89 to 2.96 Å) and 1 V at 2.56 Å", "Al1": "8 Fe (4 at 2.52 and 4 at 2.58 Å), 4 Al (2 at 2.83 and 2 at 2.85 Å) and 2 V at 2.92 Å", "Al2": "8 Fe at 2.45 to 2.54 Å, 3 Al (1 at 2.78 and 2 at 2.92 Å) and 2 V at 2.83 and 2.85 Å", "Al3": "8 Fe (2 at 2.48, 2 at 2.50 and 4 at 2.53 Å) and 5 Al at 2.78 to 2.92 Å"}, "lowest_mixture_of_other_formulas": [{"formula": "Fe2Al", "space_group": "P-3m1", "share_of_atoms": 0.667, "formation_energy_eV_per_atom": -0.227, "structure_is_from": "Alexandria"}, {"formula": "VAl3", "space_group": "I4/mmm", "share_of_atoms": 0.222, "formation_energy_eV_per_atom": -0.336, "structure_is_from": "the Materials Project"}, {"formula": "Fe2VAl", "space_group": "Fm-3m", "share_of_atoms": 0.111, "formation_energy_eV_per_atom": -0.264, "structure_is_from": "the Materials Project"}], "energy_above_that_mixture_meV_per_atom": 72}, "structure": {"cell": {"a": 12.783, "b": 5.837, "c": 4.066, "beta": 105.82}, "sites": [["V", "2a", 0, 0, 0], ["Fe", "4h", 0, 0.2447, 0.5], ["Fe", "8j", 0.1721, 0.2476, 0.139], ["Al", "2b", 0, 0.5, 0], ["Al", "4i", 0.1614, 0, 0.636], ["Al", "4i", 0.3391, 0, 0.3659]], "relaxed_in": "r²SCAN", "before_relaxation": {"source": "a calculated one from the Alexandria database", "space_group": "Immm", "cell": {"a": 4.055, "b": 5.728, "c": 12.15}, "sites": [["V", "2a", 0, 0, 0], ["Fe", "4h", 0, 0.252, 0.5], ["Fe", "8l", 0, 0.2483, 0.1655], ["Al", "2d", 0.5, 0, 0.5], ["Al", "4i", 0, 0, 0.3335], ["Al", "4j", 0.5, 0, 0.166]]}}, "notes_on_the_results": {"notes": ["The crystal's relaxation began in space group Immm with 12 atoms in the primitive cell, and didn't keep that symmetry.", "Another structure of this formula, one from Alexandria in space group Immm, lies 2 meV per atom above the crystal, which counts as a tie, and has nearly the same volume.", "Against the structure on which the magnetic orders were first compared, the lowest one's relaxation strains the crystal by up to 2.4% and shifts atoms by up to 0.13 Å."]}, "run_times": {"relaxation_and_ground_state": ["The learned potential PET-OMat, first guess at the structure, which DFT may not use (12 atoms): 9 s on 4 vCPUs (AMD EPYC).", "r²SCAN single point, 2 runs (12 atoms, 64 k-points, spin-polarised): 2.5 to 2.7 min each on 4 vCPUs (AMD EPYC).", "r²SCAN single point, 7 runs (spin-polarised, light settings): from 23 s (12 atoms, 320 k-points) to 5.0 min (24 atoms, 160 k-points) on 16 vCPUs (AMD EPYC), summing to 17 min.", "r²SCAN relaxation, 8 runs (spin-polarised): from 12 s (12 atoms, 240 k-points, 3 steps) to 1.7 min (24 atoms, 135 k-points, 10 steps) on 16 vCPUs (AMD EPYC), summing to 5.0 min.", "r²SCAN single point (12 atoms, 320 k-points, light settings): 9 s on 4 vCPUs (AMD EPYC).", "r²SCAN single point, 47 runs (spin-polarised): from 7 s (12 atoms, 320 k-points, light settings) to 2.3 min (24 atoms, 216 k-points, light settings) on 16 vCPUs (AMD EPYC), summing to 20 min.", "r²SCAN single point with band energies (24 atoms, 288 k-points, bands at 252 k-points, spin-polarised): 1.8 min on 16 vCPUs (AMD EPYC).", "Together these used 12 vCPU-hours."]}}